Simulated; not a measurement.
{"subject": "A step of wet etching: the Ge–N bond of Ge(OH)₃–NH₂, attacked in water by water, with 3 further water molecules", "context": "The cluster is a free molecule that stands for one site of the oxidised surface of a nitride of Ge, with no lattice to hold it. The etchant is met in rinses and every aqueous bath. Clusters and etchants are crossed systematically, so this needn't be a workable etch, and one step's rate isn't a film's etch rate.", "cluster_smiles": "[OH][Ge:1]([OH])([OH])[NH2:2]", "etchant_smiles": "[OH2:3]", "numbered_atoms": "1 is the centre, 2 leaves it, and 3 or an atom like it attacks. Protons on N, O, S and halogens are free to move, so the names are of the starting forms.", "total_charge": 0, "method": {"search": "A learned potential (OrbMol-v2), with a correction for the solvent that we fitted to DFT, searched at random for the complexes, intermediates and saddles, with protons passing directly or by way of the other molecules. It kept only paths on which the named etchant breaks the named bond, though a water may bind the centre too, and which leave the cluster's other bonds whole. So an attack by another of the molecules, on another bond or on a capping group may be faster. Most of that search ran on a quicker network that we taught to copy the potential, which then refined the lowest. All structures are closed shells, so no path by way of radicals, or of the solid's own electrons and holes, was searched.", "structures_and_vibrations": "B3LYP-D4 in PySCF, in a C-PCM continuum of water with SMD's radii (but at least 2 Å for metals), then converged the lowest candidates, followed each saddle downhill to both its ends by relaxations in short steps, and gave the vibrations, by differences of its forces. Its basis is def2-SVP on H to F, and def2-TZVP on heavier atoms without the main groups' f functions, with diffuse functions on N, chalcogens and halogens. Every structure, vibration and energy here is from DFT or beyond. ", "energies": "Final energies are single points by PySCF, in the def2-TZVPD basis with density fitting, in SMD's continuum of water at 25 °C, with SMD18's radii for Br and I and at least 2 Å for each metal. Elements past Kr have def2's scalar-relativistic core potentials, and there is no other relativity, no spin–orbit coupling and no counterpoise correction. The second continuum is C-PCM, with 1.2 times the van der Waals radii (1.32 Å for H, and at least 2.4 Å for metals) and no surface tensions. The values in a vacuum are on the same structures. There most ions with two or more negative charges don't bind their last electrons, which only the basis holds in. CCSD(T) is a composite estimate of its basis limit in a vacuum, with ωB97M-V's solvation energy added: Hartree–Fock in quadruple zeta, MP2's correlation extrapolated from triple and quadruple zeta (both by PySCF), and Psi4's DLPNO-CCSD(T) less its local MP2 in triple zeta, with its normal cut-offs, but for a tight one on pairs and looser ones on triples. The bases are jun-cc-pV(n+d)Z for H, B to F and Al to Cl, cc-pwCVnZ for the d block, and aug-cc-pwCVnZ less its highest diffuse shell for the heavier p block, with core potentials from Cu on. The d block's outer cores and the heavier p block's d shells are correlated, and other cores are frozen. On 14 small reactions of ours, the local approximation was 0.014 eV (0.6% of their mean size) from canonical CCSD(T) on average, and at most 0.04 eV (3%), and bound every complex a little too weakly.", "charges_and_bond_orders": "Charges, Wiberg's bond orders (both in intrinsic atomic orbitals) and frontier levels are ωB97M-V's in SMD. Atoms are numbered by their lines in that point's own structure, and angles are in degrees.", "free_energies": "A free energy adds to each method's energy the zero-point and thermal terms of a rigid rotor and harmonic oscillator, with Grimme's free-rotor entropy for soft modes, at 1 mol/L. Each state is the lowest arrangement that was found for it, with no symmetry number or entropy of conformers, so values are for one bond. Changes of conformer and of hydrogen bonds, the moves of protons away from an intermediate's centre or within the reactants' and products' complexes, and a metal's uptake of water are all taken to be fast.", "barriers_and_rates": "The barrier is the largest rise in free energy along the path, from the separate reactants, their complex, or any intermediate that is reached before that rise's top. B3LYP-D4, with estimated thermal terms, judges which minima off the path are so reached. But where such a minimum seemed deep enough to raise the barrier, and its way in lay within about 30 kJ/mol of that top, ωB97M-V at 25 °C settles it for all methods. Every method's barrier is along the path that is lowest by ωB97M-V, which needn't be its own lowest. Rates are Eyring's, with no tunnelling or recrossing. The continuum is that of pure water at 25 °C at every temperature, which is a rough stand-in for a hot or concentrated bath, and its own entropy is counted in the energy. Bringing molecules together costs a gas's entropy here, so a barrier from the separate reactants probably grows too fast with temperature, by roughly 15 kJ/mol in 100 K, and these rates give no reliable activation energy."}, "known_errors": "These calculations missed their check against measurements, in every method. On 31 measured rates of molecules in water, ωB97M-V's barriers are 13 kJ/mol (17%) off on average, which is over a hundredfold in rate. It orders 49 of 53 clearly different pairs of molecules' rates rightly, but its differences are about as far off as the measured ones are large. Against 19 etch rates of Si, Ge and their compounds, each taken as one site's barrier, it's 27 kJ/mol (30%) off, and orders only 16 of 21 clear pairs rightly, so it doesn't predict selectivities. Its 22 activation energies are 30 kJ/mol (51%) too low on average. No molecule tested an oxidation, fluoride's attack on Si, or any bond of Si or Ge but Si–O, and nothing tested HfO₂, ZrO₂, a low-k film or any III–V compound but AlN. In our own tests, three new searches in place of the one, with an earlier and less thorough way of following them up, moved 102 barriers by 4 kJ/mol (6%) on average, 13 of them by over 10, and by at most 26. Converging and vibrating the structures again in a triple-zeta basis on every atom moved 21 smaller cases' barriers by 1.2 kJ/mol (1.4%) on average, and by at most 4. The forces leave out the grid's response. Adding it, on a finer grid, moved 34 structures' free energies by 0.3 kJ/mol on average (0.4% of a typical barrier), and by at most 3.", "separate_reactants": {"about": "The zero of every level is the cluster alone at 1 mol/L, and the etchant together with its waters at 13.8 mol/L, which is pure water's 55.3 shared among such clusters, each in the continuum.", "cluster": {"centre": "Ge2", "centre's_charge": 1.74, "centre's_neighbours": [{"atoms": "Ge2–N1", "group": "NH₂, which leaves", "length_ang": 1.811, "bond_order": 0.89, "charge": -0.99, "hydrogen_bonds_accepted": 0}, {"atoms": "Ge2–O3", "group": "OH", "length_ang": 1.789, "bond_order": 0.74, "charge": -0.89, "hydrogen_bonds_accepted": 0, "angle_from_the_leaving_atom": 114}, {"atoms": "Ge2–O4", "group": "OH", "length_ang": 1.787, "bond_order": 0.76, "charge": -0.88, "hydrogen_bonds_accepted": 0, "angle_from_the_leaving_atom": 105}, {"atoms": "Ge2–O5", "group": "OH", "length_ang": 1.788, "bond_order": 0.75, "charge": -0.88, "hydrogen_bonds_accepted": 0, "angle_from_the_leaving_atom": 112}], "highest_filled_eV": -10.441, "lowest_empty_eV": 0.581}, "etchant_with_its_waters": {"molecules": "4 H₂O", "highest_filled_eV": -11.552}}, "mechanism": "associative: the centre takes a new group, and the bond breaks afterwards", "lowest_path_found": [{"point": "the reactants' complex", "molecules": "GeH₅NO₃ + 4 H₂O", "free_energy_at_25_C_kJ_per_mol": {"ωB97M-V": 10.3, "PBE0-D3(BJ)": 3.0, "r²SCAN-D4": 1.6, "LC-ωPBE-D3(BJ)": 11.6, "ωB97M-V in C-PCM": 10.3}, "energy_without_thermal_terms_by_ωB97M-V_kJ_per_mol": -45.7, "centre": "Ge2", "centre's_charge": 1.73, "centre's_neighbours": [{"atoms": "Ge2–N5", "group": "NH₂, which leaves", "length_ang": 1.844, "bond_order": 0.79, "charge": -0.96, "hydrogen_bonds_accepted": 1}, {"atoms": "Ge2–O1", "group": "OH", "length_ang": 1.787, "bond_order": 0.76, "charge": -0.88, "hydrogen_bonds_accepted": 0, "angle_from_the_leaving_atom": 117}, {"atoms": "Ge2–O3", "group": "OH", "length_ang": 1.771, "bond_order": 0.8, "charge": -0.9, "hydrogen_bonds_accepted": 0, "angle_from_the_leaving_atom": 110}, {"atoms": "Ge2–O4", "group": "OH", "length_ang": 1.778, "bond_order": 0.78, "charge": -0.9, "hydrogen_bonds_accepted": 0, "angle_from_the_leaving_atom": 109}]}, {"point": "saddle 1", "what": "Between the two ends of its descents, Ge2–O7 forms, H12 moves from O6 to O4 and H17 moves from O7 to O6.", "unstable_mode_per_cm": "912i", "that_mode_mostly_changes": ["O4–H12", "O6–H12"], "free_energy_at_25_C_kJ_per_mol": {"ωB97M-V": 44.8, "PBE0-D3(BJ)": 37.5, "r²SCAN-D4": 21.6, "LC-ωPBE-D3(BJ)": 45.5, "ωB97M-V in C-PCM": 42.9}, "energy_without_thermal_terms_by_ωB97M-V_kJ_per_mol": -8.3, "centre": "Ge2", "centre's_charge": 1.68, "centre's_neighbours": [{"atoms": "Ge2–N5", "group": "NH₃, which leaves", "length_ang": 2.027, "bond_order": 0.48, "charge": -0.74, "hydrogen_bonds_accepted": 0}, {"atoms": "Ge2–O1", "group": "OH", "length_ang": 1.8, "bond_order": 0.72, "charge": -0.89, "hydrogen_bonds_accepted": 0, "angle_from_the_leaving_atom": 89}, {"atoms": "Ge2–O3", "group": "OH", "length_ang": 1.793, "bond_order": 0.74, "charge": -0.9, "hydrogen_bonds_accepted": 0, "angle_from_the_leaving_atom": 90}, {"atoms": "Ge2–O4", "group": "O", "length_ang": 1.742, "bond_order": 0.93, "charge": -1.0, "hydrogen_bonds_accepted": 1, "angle_from_the_leaving_atom": 95}, {"atoms": "Ge2–O7", "group": "OH₂", "length_ang": 2.166, "bond_order": 0.32, "charge": -0.73, "hydrogen_bonds_accepted": 0, "angle_from_the_leaving_atom": 174}], "other_changing_bonds": [{"atoms": "O4–H12", "length_ang": 1.22, "bond_order": 0.42}, {"atoms": "O6–H12", "length_ang": 1.206, "bond_order": 0.44}, {"atoms": "O6–H17", "length_ang": 1.634, "bond_order": 0.15}]}, {"point": "intermediate 1", "what": "an adduct", "molecules": "GeH₇NO₄ + 3 H₂O", "free_energy_at_25_C_kJ_per_mol": {"ωB97M-V": -15.0, "PBE0-D3(BJ)": -13.3, "r²SCAN-D4": -25.6, "LC-ωPBE-D3(BJ)": -12.8, "ωB97M-V in C-PCM": -9.1}, "energy_without_thermal_terms_by_ωB97M-V_kJ_per_mol": -80.7, "centre": "Ge2", "centre's_charge": 1.71, "centre's_neighbours": [{"atoms": "Ge2–N5", "group": "NH₃, which leaves", "length_ang": 2.06, "bond_order": 0.45, "charge": -0.74, "hydrogen_bonds_accepted": 0}, {"atoms": "Ge2–O1", "group": "OH", "length_ang": 1.869, "bond_order": 0.62, "charge": -0.88, "hydrogen_bonds_accepted": 1, "angle_from_the_leaving_atom": 175}, {"atoms": "Ge2–O3", "group": "OH", "length_ang": 1.805, "bond_order": 0.73, "charge": -0.89, "hydrogen_bonds_accepted": 0, "angle_from_the_leaving_atom": 86}, {"atoms": "Ge2–O4", "group": "OH", "length_ang": 1.817, "bond_order": 0.69, "charge": -0.85, "hydrogen_bonds_accepted": 1, "angle_from_the_leaving_atom": 85}, {"atoms": "Ge2–O7", "group": "OH", "length_ang": 1.82, "bond_order": 0.69, "charge": -0.86, "hydrogen_bonds_accepted": 1, "angle_from_the_leaving_atom": 85}]}, {"point": "saddle 2", "what": "Between the two ends of its descents, Ge2–N5 breaks.", "unstable_mode_per_cm": "94i", "that_mode_mostly_changes": ["Ge2–N5"], "free_energy_at_25_C_kJ_per_mol": {"ωB97M-V": 5.3, "PBE0-D3(BJ)": 6.0, "r²SCAN-D4": -1.9, "LC-ωPBE-D3(BJ)": 9.7, "ωB97M-V in C-PCM": 0.5}, "energy_without_thermal_terms_by_ωB97M-V_kJ_per_mol": -45.9, "centre": "Ge2", "centre's_charge": 1.76, "centre's_neighbours": [{"atoms": "Ge2–N5", "group": "NH₃, which leaves", "length_ang": 2.935, "bond_order": 0.08, "charge": -0.86, "hydrogen_bonds_accepted": 0}, {"atoms": "Ge2–O1", "group": "OH", "length_ang": 1.777, "bond_order": 0.78, "charge": -0.86, "hydrogen_bonds_accepted": 0, "angle_from_the_leaving_atom": 78}, {"atoms": "Ge2–O3", "group": "OH", "length_ang": 1.761, "bond_order": 0.81, "charge": -0.89, "hydrogen_bonds_accepted": 0, "angle_from_the_leaving_atom": 79}, {"atoms": "Ge2–O4", "group": "OH", "length_ang": 1.789, "bond_order": 0.73, "charge": -0.85, "hydrogen_bonds_accepted": 1, "angle_from_the_leaving_atom": 73}, {"atoms": "Ge2–O9", "group": "OH", "length_ang": 1.795, "bond_order": 0.72, "charge": -0.85, "hydrogen_bonds_accepted": 1, "angle_from_the_leaving_atom": 177}]}, {"point": "the products' complex", "molecules": "GeH₄O₄ + NH₃ + 3 H₂O", "free_energy_at_25_C_kJ_per_mol": {"ωB97M-V": -11.8, "PBE0-D3(BJ)": -18.6, "r²SCAN-D4": -25.1, "LC-ωPBE-D3(BJ)": -11.6, "ωB97M-V in C-PCM": -16.1}, "energy_without_thermal_terms_by_ωB97M-V_kJ_per_mol": -61.6, "centre": "Ge2", "centre's_charge": 1.77, "centre's_neighbours": [{"atoms": "Ge2–N5", "group": "NH₃, which leaves", "length_ang": 3.748, "bond_order": 0, "charge": -0.81, "hydrogen_bonds_accepted": 1}, {"atoms": "Ge2–O1", "group": "OH", "length_ang": 1.775, "bond_order": 0.78, "charge": -0.91, "hydrogen_bonds_accepted": 0}, {"atoms": "Ge2–O3", "group": "OH", "length_ang": 1.775, "bond_order": 0.78, "charge": -0.9, "hydrogen_bonds_accepted": 0}, {"atoms": "Ge2–O4", "group": "OH", "length_ang": 1.779, "bond_order": 0.77, "charge": -0.88, "hydrogen_bonds_accepted": 0}, {"atoms": "Ge2–O8", "group": "OH", "length_ang": 1.768, "bond_order": 0.78, "charge": -0.88, "hydrogen_bonds_accepted": 1}]}], "barrier": {"at_25_C_kJ_per_mol": {"ωB97M-V": 44.8, "PBE0-D3(BJ)": 37.5, "r²SCAN-D4": 23.7, "LC-ωPBE-D3(BJ)": 45.5, "ωB97M-V in C-PCM": 42.9}, "range_over_the_methods_kJ_per_mol": 21.8, "that_range_as_percent_of_ωB97M-V's_barrier": 49, "by_ωB97M-V_it_runs": "from the separate reactants to saddle 1", "its_parts_by_ωB97M-V_kJ_per_mol": {"energy_in_a_vacuum": -8.2, "the_continuum": -0.1, "zero_point_energy": 6.0, "thermal_enthalpy": -4.4, "minus_T_times_entropy": 51.5}, "the_same_rise_by_the_structures'_B3LYP-D4_kJ_per_mol": 36.7}, "rates": [{"celsius": 25, "barrier_by_ωB97M-V_kJ_per_mol": 44.8, "log10_of_the_rate_per_second_in_pure_water": {"ωB97M-V": 4.9, "PBE0-D3(BJ)": 6.2, "r²SCAN-D4": 8.6, "LC-ωPBE-D3(BJ)": 4.8, "ωB97M-V in C-PCM": 5.3}}, {"celsius": 80, "barrier_by_ωB97M-V_kJ_per_mol": 54.7, "log10_of_the_rate_per_second_in_pure_water": {"ωB97M-V": 4.8, "PBE0-D3(BJ)": 5.8, "r²SCAN-D4": 8.2, "LC-ωPBE-D3(BJ)": 4.7, "ωB97M-V in C-PCM": 5.1}}, {"celsius": 160, "barrier_by_ωB97M-V_kJ_per_mol": 69.3, "log10_of_the_rate_per_second_in_pure_water": {"ωB97M-V": 4.6, "PBE0-D3(BJ)": 5.5, "r²SCAN-D4": 7.4, "LC-ωPBE-D3(BJ)": 4.5, "ωB97M-V in C-PCM": 4.8}}], "net_reaction": {"about": "That bond's reaction with the neutral reagent, between separate molecules in the continuum with no explicit water, each at 1 mol/L but for water, which is pure. Against eight measured equilibria, ωB97M-V's net reactions are 28 kJ/mol (109%) too favourable for the four in which HF replaces a borate's OH, and 6 (47%) off on average for the rest.", "smiles": "O + [NH2][Ge]([OH])([OH])[OH] >> N + [OH][Ge]([OH])([OH])[OH]", "free_energy_at_25_C_kJ_per_mol": {"ωB97M-V": -22.3, "PBE0-D3(BJ)": -21.0, "r²SCAN-D4": -26.4, "LC-ωPBE-D3(BJ)": -20.1, "CCSD(T)": -21.3, "ωB97M-V in C-PCM": -26.4}, "energy_without_thermal_terms_by_ωB97M-V_kJ_per_mol": -13.4}, "other_saddles_or_held_points": {"about": "These are the structures' own B3LYP-D4 energies, with no thermal terms, above the reactants' complex. None is on the paths above.", "list": [{"between": ["the reactants' complex", "an adduct"], "is_a_saddle": true, "energy_kJ_per_mol": 35.3, "changing_bonds_ang": ["Ge–O 2.40"]}, {"between": ["an adduct", "an adduct"], "is_a_saddle": true, "energy_kJ_per_mol": 41.6, "changing_bonds_ang": ["O–H 1.19", "O–H 1.23"]}, {"between": ["intermediate 1", "an adduct"], "is_a_saddle": true, "energy_kJ_per_mol": 42.0, "changing_bonds_ang": ["O–H 1.08", "O–H 1.26", "O–H 1.41", "O–H 1.17"]}, {"between": ["the reactants' complex", "an adduct"], "is_a_saddle": true, "energy_kJ_per_mol": 47.2, "changing_bonds_ang": ["O–H 1.16", "Ge–O 2.19", "O–H 1.27"]}]}, "starts_in_the_search": 10557, "series": ["M(OH)₃–NH₂, in which what changes is the element M", "Ge(OH)₃–NH₂ with each etchant"], "structures_ang": {"the separate cluster": ["N 1.424 -0.916 0.317", "Ge -0.066 0.058 -0.017", "O 0.230 1.814 -0.179", "O -1.159 -0.282 1.355", "O -0.819 -0.383 -1.578", "H 1.826 -0.744 1.240", "H 2.152 -0.806 -0.391", "H -0.555 2.298 -0.485", "H -1.952 0.279 1.347", "H -1.082 -1.317 -1.610"], "the reactants' complex": ["O 3.205 -1.267 1.320", "Ge 1.631 -0.581 0.825", "O 2.166 0.782 -0.171", "O 0.803 -1.862 -0.089", "N 0.517 0.013 2.168", "O -1.647 1.095 0.819", "O 0.022 2.093 -1.194", "O -0.807 0.206 -3.085", "O -1.728 -1.065 -0.817", "H 3.106 -2.039 1.900", "H 1.399 1.291 -0.553", "H -0.125 -1.619 -0.334", "H -0.918 0.751 1.414", "H 0.204 -0.754 2.769", "H -0.638 1.898 -0.494", "H -2.330 1.465 1.397", "H 0.976 0.709 2.762", "H -0.239 1.499 -1.936", "H -1.182 -0.351 -2.363", "H -0.050 -0.300 -3.420", "H -2.488 -1.659 -0.720", "H -1.881 -0.307 -0.199"], "saddle 1": ["O 2.657 1.118 -0.263", "Ge 1.306 -0.046 -0.515", "O 0.162 0.337 -1.842", "O 1.057 -1.409 0.540", "N 2.479 -1.041 -1.835", "O -0.639 -0.852 2.173", "O 0.171 1.218 0.829", "O -3.050 -0.448 1.100", "O -2.112 1.430 -0.609", "H 2.395 1.802 0.372", "H -0.681 0.730 -1.530", "H 0.221 -1.205 1.405", "H 1.981 -1.840 -2.240", "H 2.781 -0.443 -2.611", "H -0.389 -1.059 3.084", "H 3.323 -1.406 -1.382", "H -0.181 0.576 1.526", "H -0.644 1.553 0.379", "H -3.332 -1.270 0.670", "H -2.581 0.767 -0.034", "H -2.189 -0.671 1.556", "H -2.732 2.156 -0.772"], "intermediate 1": ["O 0.623 -1.241 1.837", "Ge -0.634 -0.118 1.029", "O -1.768 0.024 2.427", "O 0.634 1.160 0.782", "N -1.882 1.198 0.054", "O 2.503 -1.752 -0.209", "O -1.076 -1.275 -0.305", "O 1.172 1.926 -1.797", "O 0.840 -0.791 -2.360", "H 0.075 -0.964 -1.770", "H -1.438 -0.486 3.183", "H 1.483 0.868 1.152", "H 0.230 -2.067 2.156", "H -1.940 2.095 0.546", "H 2.003 -1.428 -0.988", "H -1.550 1.392 -0.896", "H -0.705 -2.153 -0.117", "H -2.833 0.826 -0.022", "H 0.959 1.733 -0.851", "H 0.451 2.494 -2.107", "H 1.881 -1.621 0.541", "H 0.970 0.182 -2.284"], "saddle 2": ["O -2.781 1.066 0.228", "Ge -1.036 0.730 0.236", "O -0.576 -0.434 1.475", "O -0.301 0.519 -1.381", "N -2.136 -1.757 -0.869", "O 2.461 0.112 -0.900", "O 2.453 2.196 0.948", "O 1.625 -1.847 0.814", "O -0.323 2.270 0.821", "H -3.266 0.333 -0.185", "H -2.708 -1.904 -1.704", "H -0.711 -0.267 -1.785", "H -2.708 -2.051 -0.074", "H -1.367 -2.431 -0.924", "H 1.550 0.256 -1.235", "H 1.434 -2.650 0.305", "H 2.577 0.842 -0.248", "H 2.705 1.921 1.842", "H 2.015 -1.211 0.159", "H 0.212 -0.989 1.217", "H 1.470 2.261 0.970", "H -0.590 3.036 0.289"], "the products' complex": ["O 1.202 1.735 -0.015", "Ge -0.225 1.288 0.943", "O 0.189 0.370 2.405", "O -1.015 2.798 1.454", "N -1.600 1.104 -2.539", "O -0.980 -2.325 -0.041", "O 2.791 -0.457 -0.272", "O -1.412 0.371 0.007", "O 1.258 -1.973 1.429", "H 1.799 0.952 -0.159", "H 0.609 -0.495 2.174", "H -0.405 3.398 1.912", "H -2.477 0.798 -2.969", "H -0.842 0.706 -3.098", "H -1.718 -2.764 0.409", "H 1.550 -2.741 1.942", "H 2.755 -0.854 -1.156", "H 2.309 -1.091 0.313", "H -1.480 0.675 -0.980", "H -1.205 -1.360 -0.026", "H 0.449 -2.256 0.925", "H -1.553 2.119 -2.659"]}, "run_times": ["search by a learned potential (OrbMol-v2) plus a model of solvation, 2 runs (12 to 22 atoms): 287 to 1,083 s each on 16 vCPUs (AMD EPYC).", "convergence of saddles, with the descents to their ends, by B3LYP-D4 in C-PCM water, in PySCF, 7 runs (22 atoms): 291 to 657 s each on 8 vCPUs (AMD EPYC, Intel Xeon).", "relaxation of the lowest candidates by B3LYP-D4 in C-PCM water, in PySCF, 4 runs (22 atoms): 240 to 340 s each on 8 vCPUs (AMD EPYC, Intel Xeon).", "vibrations by B3LYP-D4 in C-PCM water, in PySCF, 5 runs (22 atoms): 401 to 542 s each on 16 vCPUs (AMD EPYC, Intel Xeon).", "search by a learned potential (OrbMol-v2) plus a model of solvation, 4 runs (3 to 10 atoms): 10 to 231 s each on 4 vCPUs (AMD EPYC, Intel Xeon).", "relaxation of the lowest candidates by B3LYP-D4 in C-PCM water, in PySCF, 5 runs (3 to 12 atoms): 17 to 133 s each on 4 vCPUs (AMD EPYC, Intel Xeon).", "vibrations by B3LYP-D4 in C-PCM water, in PySCF, 5 runs (3 to 12 atoms): 7 to 235 s each on 4 vCPUs (AMD EPYC, Intel Xeon).", "def2-TZVPD single points in PySCF, in four functionals in SMD water, and in ωB97M-V also in C-PCM and a vacuum, 10 runs (3 to 22 atoms): 14 to 675 s each on 4 vCPUs (AMD EPYC, Intel Xeon)."]}